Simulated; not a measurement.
{"material": "amorphous SiO₂/largely crystalline HfO₂ with an oxide layer of 50% Hg and 50% Lu", "family": "dipole layers between amorphous silica and largely crystalline hafnia", "design": {"dopant": "Lu", "codopant": "Hg", "share": 50}, "added_cations_1e14_per_cm2": {"Hg": 3.63, "Lu": 3.63}, "method": "Learned potentials made this structure. NEP89 quenched the two films, and PET-MAD relaxed them, and then, with every mass set to 25 u, melted the middle of the stack at 5000 K, held it at 3200 K for 4.5 ps, cooled it to 1400 K in 9 ps and then to 100 K, and relaxed it. r²SCAN at 500 eV (PAW, Γ point, dipole correction) then relaxed it for up to 12 steps, towards 0.12 eV/Å. Atoms tagged 0 stayed where the potentials put them, and those tagged 2 moved as one body. The undoped stacks' and crystalline oxides' values were calculated beforehand in the DFT code, with the same PAW files. A threshold shift is the vacuum step of a blank, which is the same stack with a layer of HfO₂, less this stack's.", "check_against_measurements": "This method missed its check: for six elements, differences between mean shifts were 0.32 V off, where 0.25 was allowed and predicting no change gives 0.44. That supports a large change's direction, and not its size. The other quantities are unchecked. No measured shift was compared for Hg. No measured shift was compared for Lu.", "limits": "There is no silicon channel, gate metal or fixed charge, and the layer was put at the interface by hand. The potentials have no explicit long-range electrostatics. PET-MAD's energies favour large dipoles more than r²SCAN's do, so it probably exaggerates differences between layers. The slab's free faces can set its gap. The melt's height is fixed by an assumed volume for each oxide, which the added thickness mostly repeats.", "note": "This is one small glass. Its step scatters from glass to glass by 0.6 to 1.2 V, depending on the layer, so only the mean of many is a prediction. A state's shares are as the DFT code divides it among the atoms, and another division would give other shares.", "zero_of_the_shifts": "The blank only adds HfO₂ to HfO₂, which should shift nothing, yet its vacuum step lies 0.26 ± 0.05 V from that of the stack with no layer, for an unknown cause. So the zero of these shifts is unsure by about that much, and those from the blank were mostly more negative than the measured ones.", "r2SCAN": {"vacuum_step_hafnia_less_silica_eV": -0.693, "slab_gap_eV": 2.601, "highest_filled_state_shares": {"O": 0.82, "Si": 0.01, "Hf": 0.0, "Hg": 0.01, "Lu": 0.16}, "lowest_empty_state_shares": {"O": 0.51, "Si": 0.02, "Hf": 0.02, "Hg": 0.43, "Lu": 0.02}, "threshold_shift_V": -0.597, "largest_force_left_eV_per_angstrom": 0.397, "dopants": {"Hg": {"effective_coordination_number": 2.12, "oxygen_bond_angstrom": 2.032, "share_of_its_oxygens_on_Si": 0.43, "share_of_its_oxygens_on_Hf": 0.43}, "Lu": {"effective_coordination_number": 4.04, "oxygen_bond_angstrom": 2.11, "share_of_its_oxygens_on_Si": 0.38, "share_of_its_oxygens_on_Hf": 0.62}}, "Si_O_Si_bridges": 42, "oxygens_on_one_Si": 11, "O_O_bonds": 0}, "structure_from_the_learned_potentials": {"cell_angstrom": [10.5, 10.5, 29.0], "elements": "O O O Si O Si Si Si Si O O O Si O O Si O O Si O Si O O Si O Si O Si O Si O O O O O Si O O Si O Si O O O O O O Si O O O O O O O Si O Si Si Si Si O Si O O O O O Si O O O O Hf O Hf Hf O O O O O O O O O Hf Hf O O O Hf O Hf O O O O Hf O Hf O O O Hf O Hf Hf O O O O Hf Hf Hf O Hf Hf O Hf O O O Hf Hf Hf O O O Hf O Hf O O O O O O O O Hf O O O Hg O O O Lu O Lu O O Lu O Hg O Lu O O Hg Hg", "tags": "101001111001011111000011000010001111110101010010000100011110101101010100221221221222211121211122222122112111212212211112111122121221112121111222111111111111111111", "positions_angstrom": [[1.639, 4.554, 10.607], [8.64, 5.703, 7.464], [2.209, 9.797, 9.093], [5.654, 4.928, 6.654], [6.681, 10.021, 8.764], [5.335, 0.318, 8.485], [0.117, 3.748, 13.05], [4.467, 8.174, 11.466], [1.518, 4.769, 9.11], [6.353, 4.644, 8.101], [8.553, 8.902, 7.346], [10.132, 3.252, 14.535], [1.719, 0.686, 8.445], [2.337, 7.857, 16.344], [7.717, 6.174, 11.672], [9.979, 9.282, 11.037], [4.584, 0.74, 9.85], [0.366, 10.496, 11.656], [2.967, 1.622, 5.876], [2.766, 3.223, 5.565], [8.082, 9.222, 8.843], [2.188, 3.916, 7.934], [7.713, 7.845, 9.646], [1.244, 1.33, 11.304], [8.873, 7.211, 5.317], [7.969, 4.474, 8.311], [9.904, 9.843, 5.305], [2.728, 4.519, 6.519], [9.314, 4.378, 12.335], [0.227, 0.651, 5.846], [0.451, 7.987, 6.687], [4.494, 1.259, 5.383], [6.853, 3.607, 11.549], [9.285, 9.914, 9.683], [8.526, 4.488, 9.803], [3.418, 8.802, 8.642], [1.239, 1.621, 9.685], [6.739, 2.81, 14.014], [8.563, 2.838, 5.923], [2.791, 1.31, 11.743], [8.208, 5.837, 5.893], [5.443, 1.418, 12.201], [2.876, 1.287, 7.47], [4.536, 3.792, 12.796], [8.455, 3.114, 7.537], [5.592, 3.574, 5.789], [1.27, 4.912, 13.264], [9.53, 8.482, 6.133], [0.432, 0.506, 7.462], [6.58, 5.996, 5.846], [1.726, 0.815, 5.184], [4.25, 8.168, 9.849], [4.114, 5.325, 6.78], [0.811, 6.047, 8.473], [7.326, 1.817, 5.508], [7.536, 7.718, 11.261], [4.06, 9.652, 11.981], [4.244, 0.665, 11.451], [1.686, 6.406, 16.516], [1.43, 6.865, 7.221], [5.858, 2.928, 12.69], [1.761, 5.754, 6.07], [8.055, 4.633, 11.357], [0.566, 2.482, 12.186], [8.563, 4.352, 5.238], [6.069, 8.113, 11.76], [5.712, 1.647, 7.622], [4.425, 9.686, 7.721], [5.797, 2.002, 6.051], [8.694, 8.694, 11.923], [2.737, 7.598, 7.851], [9.898, 2.016, 5.542], [8.23, 3.054, 22.003], [9.704, 10.053, 23.387], [4.682, 6.228, 14.803], [9.705, 3.054, 23.387], [1.866, 8.303, 22.284], [6.832, 8.319, 20.154], [0.499, 4.802, 23.755], [2.979, 6.553, 22.0], [9.555, 4.78, 19.911], [5.7, 6.555, 21.806], [8.558, 1.305, 23.816], [3.307, 4.804, 23.814], [8.228, 6.557, 22.004], [1.611, 3.159, 18.311], [5.52, 3.019, 19.678], [2.852, 8.413, 18.356], [0.499, 8.304, 23.758], [8.114, 1.366, 16.307], [5.699, 10.054, 21.806], [5.392, 10.07, 19.692], [4.306, 1.302, 19.88], [0.119, 6.576, 19.726], [0.453, 3.053, 21.799], [5.748, 1.303, 23.763], [2.982, 3.054, 21.999], [8.559, 8.306, 23.816], [4.453, 3.052, 23.39], [4.005, 10.074, 18.049], [7.117, 1.305, 22.291], [3.306, 1.304, 23.813], [4.37, 4.789, 20.015], [1.59, 8.269, 20.053], [7.118, 4.804, 22.29], [4.093, 3.062, 18.127], [5.402, 6.575, 19.764], [0.171, 10.052, 19.648], [0.45, 10.052, 21.8], [1.48, 6.421, 18.176], [0.451, 6.554, 21.801], [8.56, 4.806, 23.815], [8.071, 8.301, 18.474], [7.115, 8.305, 22.293], [1.868, 4.802, 22.284], [9.573, 1.418, 19.674], [2.997, 4.755, 18.566], [2.822, 1.294, 18.391], [4.286, 8.317, 19.872], [4.45, 10.053, 23.39], [7.477, 8.067, 16.27], [6.866, 4.798, 20.122], [1.627, 4.847, 20.168], [8.087, 4.86, 18.368], [1.867, 1.304, 22.283], [9.704, 6.554, 23.387], [9.844, 9.685, 14.502], [5.748, 4.803, 23.76], [6.995, 3.004, 18.262], [4.451, 6.552, 23.39], [5.703, 3.053, 21.805], [8.019, 1.185, 18.367], [9.281, 9.956, 18.09], [2.456, 4.96, 16.395], [3.306, 8.304, 23.812], [1.526, 10.041, 18.176], [0.499, 1.304, 23.755], [6.83, 1.269, 20.146], [6.751, 6.579, 18.31], [1.594, 1.296, 20.093], [0.184, 3.126, 19.71], [2.978, 10.054, 22.0], [8.227, 10.055, 22.003], [5.747, 8.304, 23.765], [7.624, 9.994, 15.596], [1.949, 1.603, 16.353], [9.584, 3.455, 17.624], [3.592, 6.996, 12.078], [0.846, 3.47, 16.319], [6.763, 10.058, 18.221], [3.537, 5.408, 13.412], [7.448, 4.97, 16.376], [9.257, 6.613, 18.168], [8.099, 3.242, 15.409], [9.548, 8.323, 19.987], [0.729, 0.267, 15.477], [0.442, 8.031, 10.696], [5.989, 6.501, 16.26], [0.309, 6.041, 15.725], [4.118, 6.512, 18.057], [0.894, 6.532, 11.939], [10.1, 7.804, 15.076]]}, "structure_after_r2SCAN": {"cell_angstrom": [10.5, 10.5, 29.0], "elements": "O O O Si O Si Si Si Si O O O Si O O Si O O Si O Si O O Si O Si O Si O Si O O O O O Si O O Si O Si O O O O O O Si O O O O O O O Si O Si Si Si Si O Si O O O O O Si O O O O Hf O Hf Hf O O O O O O O O O Hf Hf O O O Hf O Hf O O O O Hf O Hf O O O Hf O Hf Hf O O O O Hf Hf Hf O Hf Hf O Hf O O O Hf Hf Hf O O O Hf O Hf O O O O O O O O Hf O O O Hg O O O Lu O Lu O O Lu O Hg O Lu O O Hg Hg", "tags": "101001111001011111000011000010001111110101010010000100011110101101010100221221221222211121211122222122112111212212211112111122121221112121111222111111111111111111", "positions_angstrom": [[1.387, 4.474, 10.587], [8.64, 5.703, 7.464], [2.183, 9.795, 9.101], [5.654, 4.928, 6.654], [6.681, 10.021, 8.764], [5.338, 0.326, 8.506], [0.208, 3.764, 13.059], [4.506, 8.18, 11.573], [1.425, 4.717, 9.098], [6.353, 4.644, 8.101], [8.553, 8.902, 7.346], [10.308, 3.39, 14.608], [1.719, 0.686, 8.445], [2.669, 8.193, 16.36], [8.101, 6.236, 11.704], [9.961, 9.327, 11.029], [4.636, 0.783, 9.879], [0.358, 10.528, 11.633], [2.967, 1.622, 5.876], [2.766, 3.223, 5.565], [8.082, 9.222, 8.843], [2.188, 3.916, 7.934], [7.737, 7.847, 9.65], [1.295, 1.32, 11.325], [8.873, 7.211, 5.317], [7.969, 4.474, 8.311], [9.904, 9.843, 5.305], [2.728, 4.519, 6.519], [9.292, 4.153, 12.373], [0.227, 0.651, 5.846], [0.451, 7.987, 6.687], [4.494, 1.259, 5.383], [6.741, 3.888, 11.625], [9.281, 9.938, 9.66], [8.494, 4.444, 9.814], [3.391, 8.783, 8.705], [1.28, 1.626, 9.703], [6.73, 2.993, 14.071], [8.563, 2.838, 5.923], [2.831, 1.162, 11.754], [8.208, 5.837, 5.893], [5.438, 1.649, 12.205], [2.876, 1.287, 7.47], [4.458, 3.951, 12.976], [8.455, 3.114, 7.537], [5.592, 3.574, 5.789], [1.289, 4.994, 13.224], [9.53, 8.482, 6.133], [0.432, 0.506, 7.462], [6.58, 5.996, 5.846], [1.726, 0.815, 5.184], [4.121, 8.152, 9.979], [4.114, 5.325, 6.78], [0.811, 6.047, 8.473], [7.326, 1.817, 5.508], [7.61, 7.704, 11.269], [4.436, 9.722, 12.062], [4.355, 0.722, 11.488], [2.004, 6.746, 16.505], [1.43, 6.865, 7.221], [5.807, 3.141, 12.773], [1.761, 5.754, 6.07], [8.113, 4.656, 11.389], [0.729, 2.456, 12.305], [8.563, 4.352, 5.238], [6.085, 7.83, 11.724], [5.712, 1.647, 7.622], [4.419, 9.664, 7.803], [5.797, 2.002, 6.051], [8.649, 8.814, 11.92], [2.737, 7.598, 7.851], [9.898, 2.016, 5.542], [8.599, 3.418, 22.024], [10.073, 10.417, 23.409], [5.284, 6.386, 14.68], [10.075, 3.417, 23.409], [2.236, 8.667, 22.306], [7.199, 8.675, 20.177], [0.869, 5.165, 23.776], [3.349, 6.917, 22.021], [9.93, 5.146, 19.945], [6.07, 6.919, 21.827], [8.928, 1.668, 23.837], [3.676, 5.167, 23.835], [8.597, 6.92, 22.025], [1.985, 3.546, 18.287], [5.881, 3.386, 19.7], [3.23, 8.793, 18.351], [0.868, 8.668, 23.779], [8.37, 1.747, 16.347], [6.069, 10.417, 21.828], [5.763, 10.437, 19.709], [4.67, 1.668, 19.878], [0.501, 6.929, 19.743], [0.822, 3.416, 21.821], [6.117, 1.667, 23.784], [3.351, 3.417, 22.02], [8.928, 8.669, 23.838], [4.823, 3.416, 23.411], [4.381, 10.442, 18.049], [7.486, 1.668, 22.313], [3.675, 1.668, 23.834], [4.73, 5.156, 20.038], [1.968, 8.597, 20.03], [7.488, 5.168, 22.311], [4.473, 3.44, 18.132], [5.776, 6.94, 19.78], [0.541, 10.423, 19.662], [0.82, 10.416, 21.822], [1.816, 6.659, 18.144], [0.82, 6.918, 21.822], [8.929, 5.17, 23.836], [8.454, 8.66, 18.509], [7.484, 8.669, 22.314], [2.238, 5.166, 22.306], [9.952, 1.776, 19.721], [3.379, 5.116, 18.582], [3.187, 1.67, 18.387], [4.658, 8.68, 19.864], [4.82, 10.417, 23.412], [7.863, 8.428, 16.284], [7.235, 5.162, 20.143], [2.008, 5.208, 20.189], [8.47, 5.206, 18.402], [2.237, 1.668, 22.305], [10.073, 6.918, 23.408], [10.138, 10.05, 14.543], [6.117, 5.166, 23.781], [7.344, 3.374, 18.29], [4.82, 6.916, 23.411], [6.072, 3.416, 21.827], [8.4, 1.57, 18.409], [9.655, 10.332, 18.113], [2.809, 5.332, 16.23], [3.675, 8.667, 23.833], [1.901, 10.413, 18.192], [0.868, 1.668, 23.776], [7.2, 1.637, 20.167], [7.133, 6.93, 18.334], [1.973, 1.676, 20.093], [0.571, 3.489, 19.72], [3.348, 10.418, 22.022], [8.597, 10.418, 22.025], [6.116, 8.667, 23.786], [7.939, 10.368, 15.659], [2.249, 1.975, 16.346], [9.943, 3.757, 17.722], [3.549, 7.175, 12.356], [1.11, 3.817, 16.309], [7.142, 10.423, 18.254], [3.684, 5.622, 13.796], [7.859, 5.307, 16.389], [9.637, 6.974, 18.193], [8.209, 3.538, 15.331], [9.923, 8.688, 20.004], [1.052, 0.629, 15.465], [0.392, 8.05, 10.712], [6.407, 6.836, 16.26], [0.628, 6.386, 15.713], [4.48, 6.863, 18.057], [0.922, 6.592, 11.961], [10.368, 8.159, 15.106]]}, "run_times": ["melt and quench of 2 cells with the learned potential PET-MAD, 64 runs (162 atoms): 2,402 to 5,779 s each on 4 vCPUs (AMD EPYC, Intel Xeon).", "r²SCAN relaxation, 122 runs (162 atoms): 155 to 1,559 s each on 16 vCPUs (AMD EPYC, Intel Xeon).", "HSE06 single point, 3 runs (162 atoms): 502 to 911 s each on 16 vCPUs (AMD EPYC, Intel Xeon)."]}